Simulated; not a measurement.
{"formula": "HfAsSe", "space_group": "Immm", "property": "plasma frequency and Fermi velocity", "method": {"name": "r²SCAN", "program": "The DFT code and BoltzTraP2 26.3.1", "known_error": "In our tests on 28 metals, its plasma frequencies missed the measured ones by 13% in the median and were mostly too high, most of all in the magnets Fe and FeSn, at 1.7 and 2.6 times the measured."}, "notes": ["BoltzTraP2 interpolated the bands from 13543 irreducible k-points. The sums over the Fermi surface are at 300 K, without spin–orbit coupling. The plasma frequency is Drude's, unscreened. All electrons are taken to have one mean free path λ, which isn't calculated. Correlations that make electrons heavier are left out."], "structure": {"cell": {"a": 3.657, "b": 5.206, "c": 12.719}, "sites": [["Hf", "4i", 0, 0, 0.3686], ["As", "4g", 0, 0.2376, 0], ["Se", "4j", 0.5, 0, 0.2113]], "relaxed_in": "r²SCAN", "starting_structure": "a calculated one from the Alexandria database"}, "values": {"plasma_frequency_eV": 1.51, "rms_fermi_velocity_1e5_m_per_s": 3.68, "resistivity_times_mean_free_path_1e-16_ohm_m2": 90.8, "lowest_plasma_frequency_eV": 0.88, "highest_plasma_frequency_eV": 2.3, "resistivity_times_mean_free_path_along_best_axis_1e-16_ohm_m2": 42.2, "resistivity_times_mean_free_path_along_worst_axis_1e-16_ohm_m2": 230}, "ground_state": {"method": "r²SCAN", "program": "dft", "energy_above_hull_meV_per_atom": 9, "magnetic_order": "none"}, "notes_on_the_results": {"notes": ["The plasma frequency is 2.30 eV along a, 0.90 along c and 0.88 along b, with a root mean square of 1.51. On their own k-mesh, these sums have 0.13 states per eV and atom at the Fermi level.", "The resistivity times λ is 42.2 × 10⁻¹⁶ Ω m² along a, 199 along c and 230 along b, with a harmonic mean of 90.8."]}, "run_times": {"this_property": ["r²SCAN single point with band energies (6 atoms, 432 k-points, bands at 112 k-points): 21 s on 4 vCPUs (AMD EPYC).", "r²SCAN single point with band energies, 16 runs (6 atoms, 432 k-points): from 11 s (bands at 320 k-points) to 44 s (bands at 2,709 k-points) on 16 vCPUs (AMD EPYC), summing to 6.3 min.", "BoltzTraP2, band interpolation and Boltzmann transport, 4 runs (6 atoms, 4 bands): from 4 s (112 irreducible k-points) to 33 s (2,155 irreducible k-points) on 4 vCPUs (AMD EPYC), summing to 48 s.", "BoltzTraP2, band interpolation and Boltzmann transport, 2 runs (6 atoms, 4 bands): 2.5 min (6,581 irreducible k-points) and 13 min (13,543 irreducible k-points) on 32 vCPUs (AMD EPYC).", "Together these used 10 vCPU-hours."]}}